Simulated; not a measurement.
{"material": "A free film of monoclinic (P2₁/c) HfO2 with (111) faces, 5 layers of cations thick, in a 1×2 cell, at its crystal's own lattice, bare", "series": ["A free film of monoclinic (P2₁/c) HfO2 with (111) faces, 5 layers of cations thick, at its crystal's own lattice, bare. What changes is the cell, in which a larger one allows more reconstructions.", "A free film of a compound in the phase monoclinic (P2₁/c) with (111) faces, 5 layers of cations thick, in a 1×2 cell, at its crystal's own lattice, bare. What changes is the compound."], "method": "Plane-wave PAW DFT in VASP 6.6.1, with static nuclei and a 600 eV cutoff, on a neutral periodic film of Hf40O80 with 14 Å of vacuum and a dipole correction. It was cut from the crystal's r²SCAN+rVV10 structure (indexed on a cell of 5.087, 5.183 and 5.249 Å at 90.0°, 99.3° and 90.0°), with a face of 7.262 × 14.753 Å at 114.9°. Energies are on a 1×1 k-mesh that is shifted off Γ. Levels are on a 2×1 one with Γ, which can miss a band's edge, and so are HSE06's energies, as differences from r²SCAN+rVV10's. One-shot HSE06 is HSE06's energy and levels on r²SCAN+rVV10's orbitals, without self-consistency. There is no vibrational energy, substrate or electrode. The learned potential PET-MAD, with an electrostatic term of ours, relaxed 437 arrangements of a face on 1 cut between the layers of cations, with the inside held, and then 14 whole films. With its steps, r²SCAN+rVV10 relaxed 1 structure. No larger cell was searched, and no other phase unless the film fell into it. Every atom was free, with no symmetry. The other functionals' values are single points on that structure and on its crystal's. By our own marks, a film keeps its phase if at most a twentieth of its middle layers' bonds break, as few are new, and as vectors they lie within 0.42 Å of the crystal's on average. A bond that moves by over 1.2 Å counts as broken.", "known_errors": ["r²SCAN+rVV10's bare surface energies, as means over Wulff shapes, against 17 measured on oxides, nearly all by calorimetry on powders: 28% off on average (our mark is 25%), and 7 are too large in size; the changes between them are 79% off (mark 50%), and 37 of 49 go the right way. This missed our marks. The measurements disagree too: monoclinic ZrO2 has 3.45 J/m² by its heat of solution (Radha et al., 2009), and 1.93 by that of adsorbing water (Drazin and Castro, 2015).", "r²SCAN+rVV10's shifts of the outer atoms, against 18 from diffraction on TiO2, Al2O3, MgO and ZnO: 64% off on average (our mark is 40%), and 12 are too large in size; 16 of 18 have the right sign. This missed our marks.", "The crystals' ionisation energies in HSE06, one-shot or self-consistent, against 9 from photoemission on oxides and GaN: 7% off on average (our mark is 10%), and 3 are too large in size; the changes between them are 71% off (mark 50%), and 24 of 27 go the right way. This missed our marks.", "A search with twice the effort, from another seed, found a lower form, by over 0.02 J/m², in 0 of 40 bare films that keep their phase. The largest gain was 0.00 J/m², or 0% of their mean surface energy.", "The records give the forms so found, but a film with no such start may have missed as much.", "In PBEsol, Quantum ESPRESSO's energies for each area differ from VASP's by 1.1% on average, in 82 of our bare films.", "On average over the 348 of our bare HfO2 films that had both, one-shot HSE06 differs from self-consistent HSE06 by 0.3% in the energy for each area, +0.05 eV (+0.6%) in the ionisation energy and +0.13 eV (+2.5%) in the gap.", "Another code, our DFT code, with its own PAW files, puts the polar, antipolar and tetragonal crystals' r²SCAN+rVV10 energies over the monoclinic's within 2.1 meV per cation of VASP's, and within 3.5%."], "thickness_at_the_crystal's_density_nm": 1.41, "r²SCAN+rVV10_phase": "Of the 112 bonds that its middle has as cut, it has broken 0, and it has made 0 new. As vectors they lie 0.05 Å from the crystal's. The coordination there is 6.7. So it keeps its phase.", "energies": {"about": "The film's energy over that of its crystal, for the area of its two faces, so it's their mean.", "surface_energy_J_per_m2": {"r²SCAN+rVV10": 1.729, "r²SCAN": 1.486, "PBEsol": 1.401, "LDA": 1.644, "one-shot HSE06": 1.35, "spread_as_percent_of_the_main_value": 22}, "the_compound's_usual_phase": "monoclinic (P2₁/c)", "the_film's_energy_over_that_phase's_crystal_meV_per_cation": {"r²SCAN+rVV10": 524.5, "r²SCAN": 450.8, "PBEsol": 424.9, "LDA": 498.7, "one-shot HSE06": 409.5}}, "r²SCAN+rVV10_stress": {"about": "The film's stress beyond its crystal's, as the mean of its two faces. It's positive where a face would shrink, and x is along the cell's first axis.", "surface_stress_N_per_m": {"xx": 4.87, "yy": 2.11, "xy": -1.44}}, "levels_eV": {"the_top's_vacuum_over_the_bottom's": {"r²SCAN+rVV10": 0.0, "r²SCAN": 0.0, "PBEsol": 0.0, "LDA": 0.0}, "about_the_edges": "Against the vacuum beside each face. The film's own edges are its last filled and first empty levels, wherever in the film they lie. The crystal's edges are those of the bulk, placed by the mean potential at the middle layers' cations, so they leave out surface states and confinement.", "the_film's_own_edges": {"r²SCAN+rVV10": {"top": {"ionisation_energy": 7.18, "electron_affinity": 2.63}, "bottom": {"ionisation_energy": 7.18, "electron_affinity": 2.64}, "gap": 4.54}, "one-shot HSE06": {"top": {"ionisation_energy": 7.93, "electron_affinity": 2.17}, "bottom": {"ionisation_energy": 7.93, "electron_affinity": 2.17}, "gap": 5.76}}, "the_crystal's_edges": {"r²SCAN+rVV10": {"top": {"ionisation_energy": 7.37, "electron_affinity": 2.81}, "bottom": {"ionisation_energy": 7.37, "electron_affinity": 2.81}, "gap": 4.56}, "one-shot HSE06": {"top": {"ionisation_energy": 8.1, "electron_affinity": 2.35}, "bottom": {"ionisation_energy": 8.1, "electron_affinity": 2.35}, "gap": 5.75}}}, "r²SCAN+rVV10_structure": {"about": "Coordinations are Hoppe's effective ones, with their weighted bond lengths. An anion's charge is Bader's, with its hydrogens'. A face's anions are those down to 1.2 Å under its outer layer of cations.", "space_group_within_0.05_A": "P-1", "its_cut_leaves_two_like_faces": true, "the_crystal": {"coordination": 6.8, "bond_A": 2.125, "bader_charge_e": 2.65, "anions": ["8 O on 3 cations at 2.08 Å, -1.30 e", "8 O on 4 cations at 2.19 Å, -1.35 e"]}, "layers_of_cations_from_the_top": {"coordination": [5.6, 6.7, 6.7, 6.7, 5.6], "bond_A": [2.1, 2.122, 2.123, 2.122, 2.1], "bader_charge_e": [2.62, 2.65, 2.65, 2.65, 2.62]}, "spacings_between_them_A": [2.803, 2.816, 2.816, 2.803], "their_changes_from_the_crystal's_percent": [-0.3, 0.2, 0.2, -0.3], "each_face's_anions_and_any_foreign_ones_inside": {"top": ["4 O on 2 cations at 1.99 Å, -1.26 e", "8 O on 3 cations at 2.14 Å, -1.33 e", "4 O on 4 cations at 2.20 Å, -1.34 e"], "bottom": ["4 O on 2 cations at 1.99 Å, -1.26 e", "8 O on 3 cations at 2.14 Å, -1.33 e", "4 O on 4 cations at 2.20 Å, -1.34 e"]}, "cell_A": [[7.262, 0.0, 0.0], [-6.209, 13.383, 0.0], [0.0, 0.0, 27.4]], "fractional_positions": {"O": "0.3316 0.1238 0.7454; 0.3316 0.6238 0.7454; 0.9773 0.1753 0.7359; 0.9773 0.6753 0.7359; 0.5293 0.4861 0.7331; 0.5293 0.9861 0.7331; 0.9540 0.9234 0.7264; 0.9540 0.4234 0.7264; 0.1825 0.3375 0.6869; 0.1825 0.8375 0.6869; 0.5805 0.7706 0.6852; 0.5805 0.2706 0.6852; 0.1164 0.5820 0.6680; 0.1164 0.0820 0.6680; 0.7592 0.6343 0.6628; 0.7592 0.1343 0.6628; 0.7056 0.9556 0.6441; 0.7056 0.4556 0.6441; 0.3494 0.0054 0.6368; 0.3494 0.5054 0.6368; 0.8976 0.8242 0.6287; 0.8976 0.3242 0.6287; 0.3004 0.2489 0.6218; 0.3004 0.7489 0.6218; 0.5366 0.6675 0.5836; 0.5366 0.1675 0.5836; 0.9375 0.5897 0.5763; 0.9375 0.0897 0.5763; 0.4837 0.4118 0.5695; 0.4837 0.9118 0.5695; 0.1391 0.4633 0.5599; 0.1391 0.9633 0.5599; 0.0565 0.7811 0.5434; 0.0565 0.2811 0.5434; 0.7135 0.8350 0.5348; 0.7135 0.3350 0.5348; 0.2609 0.6590 0.5245; 0.2609 0.1590 0.5245; 0.6596 0.5801 0.5186; 0.6596 0.0801 0.5186; 0.9021 0.4967 0.4814; 0.9021 0.9967 0.4814; 0.3008 0.9178 0.4755; 0.3008 0.4178 0.4755; 0.8481 0.2418 0.4652; 0.8481 0.7418 0.4652; 0.5051 0.2957 0.4566; 0.5051 0.7957 0.4566; 0.4225 0.6135 0.4401; 0.4225 0.1135 0.4401; 0.0780 0.6650 0.4306; 0.0780 0.1650 0.4306; 0.6241 0.4870 0.4237; 0.6241 0.9870 0.4237; 0.0251 0.4092 0.4164; 0.0251 0.9092 0.4164; 0.2612 0.3278 0.3782; 0.2612 0.8278 0.3782; 0.6641 0.7526 0.3713; 0.6641 0.2526 0.3713; 0.2123 0.0714 0.3632; 0.2123 0.5714 0.3632; 0.8560 0.6211 0.3559; 0.8560 0.1211 0.3559; 0.8023 0.4424 0.3372; 0.8023 0.9424 0.3372; 0.4452 0.4947 0.3320; 0.4452 0.9947 0.3320; 0.9811 0.3061 0.3149; 0.9811 0.8061 0.3149; 0.3792 0.7393 0.3131; 0.3792 0.2393 0.3131; 0.6076 0.1534 0.2736; 0.6076 0.6534 0.2736; 0.0324 0.5906 0.2669; 0.0324 0.0906 0.2669; 0.5844 0.9014 0.2641; 0.5844 0.4014 0.2641; 0.2301 0.4529 0.2546; 0.2301 0.9529 0.2546", "Hf": "0.2706 0.9972 0.7109; 0.2706 0.4972 0.7109; 0.8072 0.0282 0.7085; 0.8072 0.5282 0.7085; 0.2690 0.7149 0.7019; 0.2690 0.2149 0.7019; 0.8641 0.7718 0.6991; 0.8641 0.2718 0.6991; 0.6193 0.8222 0.6103; 0.6193 0.3222 0.6103; 0.1886 0.8585 0.6059; 0.1886 0.3585 0.6059; 0.6521 0.5597 0.5997; 0.6521 0.0597 0.5997; 0.2135 0.5941 0.5953; 0.2135 0.0941 0.5953; 0.9827 0.6524 0.5051; 0.9827 0.1524 0.5051; 0.5491 0.6899 0.5028; 0.5491 0.1899 0.5028; 0.0126 0.3869 0.4972; 0.0126 0.8869 0.4972; 0.5790 0.4243 0.4949; 0.5790 0.9243 0.4949; 0.3482 0.4827 0.4047; 0.3482 0.9827 0.4047; 0.9096 0.5171 0.4003; 0.9096 0.0171 0.4003; 0.3731 0.2182 0.3942; 0.3731 0.7182 0.3942; 0.9423 0.2545 0.3897; 0.9423 0.7545 0.3897; 0.6976 0.8049 0.3009; 0.6976 0.3049 0.3009; 0.2927 0.3618 0.2981; 0.2927 0.8618 0.2981; 0.7545 0.5486 0.2915; 0.7545 0.0486 0.2915; 0.2911 0.5796 0.2892; 0.2911 0.0796 0.2891"}}, "run_times": ["a crystal's r²SCAN+rVV10 relaxation in VASP, with steps from PET-MAD (12 atoms): 473 s on 16 vCPUs (AMD EPYC).", "a search of the faces with the learned potential PET-MAD, 4 runs (60 to 120 atoms): 140 to 1,381 s each on 16 vCPUs (AMD EPYC, Intel Xeon).", "a film's r²SCAN+rVV10 relaxation in VASP, with steps from PET-MAD (60 atoms): 1,004 s on 16 vCPUs (AMD EPYC).", "a film's r²SCAN+rVV10 relaxation in VASP, with steps from PET-MAD (120 atoms): 1,542 s on 32 vCPUs (AMD EPYC).", "relaxations with the learned potential PET-MAD (60 atoms): 54 s on 8 vCPUs (AMD EPYC).", "a film's single points in VASP, in r²SCAN+rVV10, r²SCAN, PBEsol and the LDA, with Bader's charges by critic2 (120 atoms): 2,618 s on 32 vCPUs (AMD EPYC).", "a film's one-shot HSE06 single point in VASP, after one in r²SCAN+rVV10 (120 atoms): 2,674 s on 32 vCPUs (Intel Xeon).", "a crystal's single points in VASP, in r²SCAN+rVV10, r²SCAN, PBEsol and the LDA, with Bader's charges by critic2 (24 atoms): 400 s on 8 vCPUs (AMD EPYC).", "a crystal's one-shot HSE06 single point in VASP, after one in r²SCAN+rVV10 (24 atoms): 433 s on 16 vCPUs (Intel Xeon).", "a crystal's single points in VASP, in r²SCAN+rVV10, r²SCAN, PBEsol and the LDA, with Bader's charges by critic2 (12 atoms): 176 s on 16 vCPUs (AMD EPYC).", "a crystal's one-shot HSE06 single point in VASP, after one in r²SCAN+rVV10 (12 atoms): 135 s on 8 vCPUs (AMD EPYC)."]}